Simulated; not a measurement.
{"material": "amorphous SiO₂/largely crystalline HfO₂ with an oxide layer of B", "family": "dipole layers between amorphous silica and largely crystalline hafnia", "design": {"dopant": "B", "codopant": null, "share": 50}, "added_cations_1e14_per_cm2": {"B": 7.26}, "method": "Learned potentials made this structure. NEP89 quenched the two films, and PET-MAD relaxed them, and then, with every mass set to 25 u, melted the middle of the stack at 5000 K, held it at 3200 K for 4.5 ps, cooled it to 1400 K in 9 ps and then to 100 K, and relaxed it. r²SCAN at 500 eV (PAW, Γ point, dipole correction) then relaxed it for up to 12 steps, towards 0.12 eV/Å. Atoms tagged 0 stayed where the potentials put them, and those tagged 2 moved as one body. A threshold shift is the vacuum step of a blank, which is the same stack with a layer of HfO₂, less this stack's.", "check_against_measurements": "This method missed its check: for six elements, differences between mean shifts were 0.32 V off, where 0.25 was allowed and predicting no change gives 0.44. That supports a large change's direction, and not its size. The other quantities are unchecked. No measured shift was compared for B.", "limits": "There is no silicon channel, gate metal or fixed charge, and the layer was put at the interface by hand. The potentials have no explicit long-range electrostatics. PET-MAD's energies favour large dipoles more than r²SCAN's do, so it probably exaggerates differences between layers. The slab's free faces can set its gap.", "note": "This is one small glass. Its step scatters by about 0.8 V from glass to glass, so only the mean of many is a prediction. A state's shares are as the DFT code divides it among the atoms, and another division would give other shares.", "caution": "Some of these results are doubtful; see the notes after them.", "zero_of_the_shifts": "The blank only adds HfO₂ to HfO₂, which should shift nothing, yet its vacuum step lies 0.26 ± 0.05 V from that of the stack with no layer, for an unknown cause. So the zero of these shifts is unsure by about that much, and those from the blank were mostly more negative than the measured ones. This layer's mean shift is negative from the blank and positive from the stack with no layer, so the calculation doesn't show which way it moves a threshold.", "threshold_shift_of_all_cells_V": {"mean": -0.07, "standard_error": 0.08, "cells": 127, "mean_from_the_stack_with_no_layer": 0.189}, "r2SCAN": {"vacuum_step_hafnia_less_silica_eV": -1.826, "slab_gap_eV": 4.016, "highest_filled_state_shares": {"Si": 0.01, "O": 0.95, "Hf": 0.01, "B": 0.03}, "lowest_empty_state_shares": {"Si": 0.0, "O": 0.39, "Hf": 0.61, "B": 0.01}, "threshold_shift_V": -0.04, "largest_force_left_eV_per_angstrom": 0.1, "dopants": {"B": {"effective_coordination_number": 3.16, "oxygen_bond_angstrom": 1.398, "share_of_its_oxygens_on_Si": 0.25, "share_of_its_oxygens_on_Hf": 0.75}}, "Si_O_Si_bridges": 41, "oxygens_on_one_Si": 14, "O_O_bonds": 0}, "structure_from_the_learned_potentials": {"cell_angstrom": [10.5, 10.5, 29.0], "elements": "Si O O O O Si O Si O O O O O O O O Si O O O O Si Si O Si Si Si Si O O O O O O O O O Si O O O Si Si O O O Si O Si Si Si Si O O Si O O O O O O O Si Si O O Si Si O Si O O O O O O O Hf O O O O O O Hf Hf Hf Hf Hf Hf Hf O O Hf Hf Hf Hf Hf Hf Hf Hf Hf Hf O O O O O Hf O O O Hf O O Hf O O O O O O O O O O O O O Hf O O Hf O O O O O Hf O O O O O O O O O O B B B O B O O B B O B B O O O", "tags": "00000110011001011111111110001000100000011011111001110100100101001111111022111212111212111222212111111221221221112122111222122212221122221112211211111111111111111111", "positions_angstrom": [[9.438, 1.567, 7.479], [3.667, 6.087, 7.638], [10.252, 8.343, 5.858], [7.912, 2.169, 7.632], [0.241, 3.894, 8.76], [2.418, 7.537, 15.2], [2.346, 1.776, 12.498], [0.986, 3.529, 7.387], [6.335, 0.138, 7.393], [5.82, 6.182, 12.286], [7.976, 0.976, 10.126], [3.45, 8.221, 9.162], [4.907, 9.695, 5.502], [9.596, 2.07, 11.721], [9.073, 8.654, 8.358], [1.01, 3.521, 13.288], [2.111, 6.743, 12.516], [7.018, 2.882, 11.687], [2.47, 7.827, 13.642], [5.666, 10.139, 13.748], [3.53, 9.963, 12.093], [6.105, 7.145, 11.002], [9.492, 2.848, 18.56], [0.107, 4.889, 11.061], [9.792, 4.752, 9.688], [6.342, 1.71, 7.749], [2.511, 9.424, 8.572], [1.383, 8.343, 6.062], [2.454, 0.023, 14.408], [2.467, 2.821, 7.509], [5.47, 8.047, 7.442], [5.261, 2.635, 6.932], [9.037, 4.247, 13.051], [9.355, 0.16, 6.698], [1.267, 4.969, 6.713], [10.402, 2.577, 6.623], [9.43, 6.233, 9.098], [3.481, 10.419, 5.913], [10.253, 1.352, 8.873], [1.655, 9.931, 9.83], [5.354, 6.575, 9.674], [2.72, 5.62, 6.392], [2.295, 0.191, 12.839], [8.703, 3.535, 9.846], [5.854, 2.085, 9.261], [5.616, 8.603, 11.482], [0.072, 4.655, 12.654], [7.583, 8.795, 6.113], [6.082, 9.27, 6.578], [6.599, 1.704, 10.633], [5.123, 9.928, 12.217], [8.989, 7.701, 9.668], [2.229, 6.995, 5.628], [9.963, 8.483, 10.688], [9.071, 9.065, 6.769], [2.196, 9.582, 5.343], [8.29, 1.91, 17.761], [1.453, 8.596, 7.668], [3.56, 4.339, 5.725], [7.643, 7.379, 10.518], [3.37, 10.364, 7.554], [1.783, 7.587, 11.188], [4.518, 7.212, 8.451], [3.714, 2.834, 6.412], [7.849, 1.973, 13.891], [3.46, 5.84, 12.392], [0.966, 8.984, 10.984], [8.384, 2.808, 12.613], [0.955, 9.959, 12.275], [9.267, 1.97, 10.115], [5.66, 0.713, 11.433], [3.457, 1.497, 5.482], [0.3, 9.808, 21.63], [3.804, 2.034, 21.838], [9.683, 0.823, 16.179], [0.177, 1.746, 18.777], [4.216, 2.769, 18.107], [7.303, 0.562, 23.219], [5.675, 3.367, 19.996], [7.299, 9.808, 21.632], [1.524, 0.762, 16.748], [4.321, 5.055, 17.204], [2.417, 3.132, 19.967], [5.551, 6.969, 23.65], [5.232, 6.619, 16.453], [3.802, 0.56, 23.218], [7.273, 5.182, 19.582], [0.028, 10.22, 19.657], [6.28, 1.185, 14.799], [2.051, 8.399, 22.115], [9.052, 3.152, 22.134], [9.05, 4.526, 23.604], [2.052, 1.712, 23.654], [1.175, 5.137, 17.213], [5.551, 8.399, 22.115], [3.184, 10.138, 16.165], [2.366, 1.765, 18.513], [6.099, 2.131, 18.492], [3.915, 3.366, 15.958], [3.815, 4.55, 19.389], [3.546, 9.18, 19.34], [7.3, 5.818, 23.229], [3.8, 5.819, 23.229], [5.45, 8.403, 20.003], [9.05, 6.968, 23.65], [5.55, 9.773, 23.582], [8.726, 0.448, 20.097], [2.049, 4.526, 23.604], [5.552, 3.15, 22.135], [5.281, 5.938, 19.884], [6.591, 6.85, 18.246], [2.013, 0.25, 19.734], [0.301, 5.818, 23.228], [4.414, 1.33, 15.714], [3.799, 4.558, 21.65], [0.302, 0.562, 23.218], [6.845, 5.449, 15.977], [6.398, 0.577, 19.694], [1.22, 8.502, 15.782], [0.3, 4.56, 21.648], [5.551, 4.527, 23.603], [7.302, 4.56, 21.649], [1.887, 8.188, 20.083], [0.301, 2.037, 21.839], [9.054, 9.771, 23.583], [2.05, 6.968, 23.648], [0.011, 9.613, 17.578], [3.801, 7.282, 21.833], [0.3, 7.282, 21.831], [9.051, 8.397, 22.115], [0.478, 7.197, 17.7], [9.568, 8.449, 19.963], [2.053, 3.151, 22.135], [9.052, 1.711, 23.657], [7.301, 7.281, 21.832], [7.303, 2.036, 21.84], [2.13, 6.041, 15.72], [8.693, 3.32, 19.878], [0.266, 6.82, 19.714], [5.554, 1.711, 23.657], [2.052, 9.773, 23.583], [1.98, 5.515, 18.99], [2.297, 8.915, 17.716], [3.796, 9.807, 21.63], [6.1, 3.128, 15.968], [10.022, 4.066, 17.633], [3.982, 0.266, 18.076], [2.125, 3.385, 16.936], [3.868, 8.196, 15.731], [8.447, 1.01, 16.721], [2.202, 2.868, 13.308], [5.468, 7.232, 19.099], [7.282, 0.438, 16.317], [0.256, 0.26, 16.794], [0.756, 6.044, 13.129], [3.188, 3.284, 14.156], [4.682, 6.015, 13.093], [7.462, 0.141, 20.398], [9.047, 5.93, 19.704], [1.038, 8.454, 17.215], [6.725, 4.266, 16.54], [4.742, 6.032, 14.452], [4.368, 7.541, 18.208], [6.986, 4.026, 17.897]]}, "structure_after_r2SCAN": {"cell_angstrom": [10.5, 10.5, 29.0], "elements": "Si O O O O Si O Si O O O O O O O O Si O O O O Si Si O Si Si Si Si O O O O O O O O O Si O O O Si Si O O O Si O Si Si Si Si O O Si O O O O O O O Si Si O O Si Si O Si O O O O O O O Hf O O O O O O Hf Hf Hf Hf Hf Hf Hf O O Hf Hf Hf Hf Hf Hf Hf Hf Hf Hf O O O O O Hf O O O Hf O O Hf O O O O O O O O O O O O O Hf O O Hf O O O O O Hf O O O O O O O O O O B B B O B O O B B O B B O O O", "tags": "00000110011001011111111110001000100000011011111001110100100101001111111022111212111212111222212111111221221221112122111222122212221122221112211211111111111111111111", "positions_angstrom": [[9.438, 1.567, 7.479], [3.667, 6.087, 7.638], [10.252, 8.343, 5.858], [7.912, 2.169, 7.632], [0.241, 3.894, 8.76], [2.526, 7.558, 15.324], [2.54, 1.742, 12.622], [0.986, 3.529, 7.387], [6.335, 0.138, 7.393], [5.892, 6.242, 12.33], [7.98, 0.978, 10.155], [3.45, 8.221, 9.162], [4.907, 9.695, 5.502], [9.632, 2.049, 11.723], [9.073, 8.654, 8.358], [1.124, 3.492, 13.201], [2.184, 6.765, 12.614], [7.069, 2.88, 11.727], [2.485, 7.837, 13.767], [5.799, 10.226, 13.805], [3.619, 9.892, 12.237], [6.16, 7.192, 11.027], [9.656, 2.876, 18.696], [0.131, 4.922, 11.057], [9.802, 4.758, 9.692], [6.342, 1.71, 7.749], [2.511, 9.424, 8.572], [1.383, 8.343, 6.062], [2.526, -0.004, 14.527], [2.467, 2.821, 7.509], [5.47, 8.047, 7.442], [5.261, 2.635, 6.932], [9.137, 4.225, 13.077], [9.355, 0.16, 6.698], [1.267, 4.969, 6.713], [10.402, 2.577, 6.623], [9.43, 6.233, 9.098], [3.481, 10.419, 5.913], [10.253, 1.352, 8.873], [1.7, 9.938, 9.858], [5.375, 6.636, 9.703], [2.72, 5.62, 6.392], [2.393, 0.16, 12.949], [8.719, 3.538, 9.87], [5.877, 2.092, 9.272], [5.735, 8.662, 11.535], [0.162, 4.642, 12.642], [7.583, 8.795, 6.113], [6.082, 9.27, 6.578], [6.61, 1.721, 10.656], [5.216, 9.964, 12.292], [9.039, 7.712, 9.676], [2.229, 6.995, 5.628], [10.05, 8.476, 10.683], [9.071, 9.065, 6.769], [2.196, 9.582, 5.343], [8.455, 1.931, 17.903], [1.453, 8.596, 7.668], [3.56, 4.339, 5.725], [7.697, 7.408, 10.534], [3.37, 10.364, 7.554], [1.869, 7.618, 11.288], [4.518, 7.212, 8.451], [3.714, 2.834, 6.412], [7.935, 2.004, 13.942], [3.547, 5.888, 12.515], [1.04, 8.997, 11.034], [8.449, 2.806, 12.632], [1.046, 9.975, 12.331], [9.276, 1.969, 10.121], [5.636, 0.764, 11.458], [3.457, 1.497, 5.482], [0.503, 9.859, 21.79], [4.008, 2.085, 21.998], [9.849, 0.843, 16.326], [0.364, 1.801, 18.916], [4.393, 2.831, 18.225], [7.506, 0.613, 23.378], [5.866, 3.388, 20.143], [7.502, 9.859, 21.791], [1.693, 0.804, 16.886], [4.455, 5.121, 17.307], [2.628, 3.159, 20.128], [5.754, 7.02, 23.809], [5.398, 6.665, 16.571], [4.006, 0.612, 23.377], [7.458, 5.218, 19.706], [0.226, 10.271, 19.817], [6.416, 1.235, 14.917], [2.254, 8.45, 22.274], [9.255, 3.204, 22.294], [9.253, 4.578, 23.763], [2.256, 1.763, 23.814], [1.327, 5.176, 17.361], [5.755, 8.45, 22.274], [3.325, 10.178, 16.268], [2.559, 1.814, 18.651], [6.261, 2.16, 18.63], [4.038, 3.426, 16.047], [3.998, 4.59, 19.519], [3.741, 9.224, 19.46], [7.504, 5.87, 23.388], [4.004, 5.87, 23.388], [5.644, 8.426, 20.155], [9.254, 7.019, 23.809], [5.753, 9.824, 23.741], [8.938, 0.505, 20.288], [2.252, 4.578, 23.763], [5.756, 3.202, 22.295], [5.449, 5.972, 20.015], [6.796, 6.874, 18.403], [2.214, 0.293, 19.874], [0.504, 5.869, 23.387], [4.526, 1.384, 15.806], [4.003, 4.61, 21.809], [0.505, 0.613, 23.377], [6.99, 5.48, 16.105], [6.607, 0.618, 19.846], [1.361, 8.527, 15.952], [0.503, 4.611, 21.807], [5.754, 4.578, 23.762], [7.505, 4.612, 21.808], [2.098, 8.22, 20.243], [0.505, 2.088, 21.998], [9.257, 9.822, 23.742], [2.253, 7.019, 23.807], [0.194, 9.66, 17.752], [4.005, 7.333, 21.992], [0.504, 7.333, 21.99], [9.255, 8.449, 22.274], [0.672, 7.243, 17.891], [9.778, 8.497, 20.133], [2.256, 3.202, 22.294], [9.256, 1.762, 23.816], [7.504, 7.333, 21.991], [7.507, 2.088, 22.0], [2.237, 6.056, 15.83], [8.866, 3.357, 20.013], [0.46, 6.843, 19.891], [5.758, 1.762, 23.816], [2.256, 9.825, 23.742], [2.153, 5.526, 19.143], [2.482, 8.962, 17.86], [4.0, 9.858, 21.789], [6.239, 3.168, 16.071], [10.17, 4.106, 17.777], [4.185, 0.317, 18.201], [2.289, 3.433, 17.093], [3.986, 8.217, 15.822], [8.609, 1.04, 16.849], [2.322, 2.868, 13.365], [5.665, 7.268, 19.238], [7.444, 0.486, 16.416], [0.425, 0.296, 16.952], [0.835, 6.016, 13.167], [3.236, 3.338, 14.274], [4.786, 6.06, 13.178], [7.669, 0.195, 20.563], [9.228, 5.974, 19.884], [1.214, 8.495, 17.384], [6.863, 4.294, 16.664], [4.884, 6.052, 14.541], [4.583, 7.602, 18.321], [7.128, 4.049, 18.019]]}, "notes_on_the_results": {"known_limit": "The melt's height was fixed by an assumed volume for each oxide, mostly near its crystal's, so the added thickness largely repeats that input, and says little about which volumes suit a glass. Also, the blank's own HfO₂ opens about two Si–O–Si bridges a cell, and leaves about four more oxygens on one Si, so a gain in bridges against the blank needn't mean that a layer makes any. "}, "run_times": ["melt and quench of 2 cells with the learned potential PET-MAD, 64 runs (164 atoms): 2,351 to 4,803 s each on 4 vCPUs (AMD EPYC, Intel Xeon).", "r²SCAN relaxation, 128 runs (164 atoms): 96 to 655 s each on 16 vCPUs (AMD EPYC, Intel Xeon).", "HSE06 single point, 4 runs (164 atoms): 414 to 902 s each on 16 vCPUs (AMD EPYC, Intel Xeon)."]}